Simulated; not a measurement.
{"formula": "Sr2Cu3O5", "space_group": "Cmmm", "property": "a calculation that gave no result", "of": {"calculation": "a search for hops corrected in HSE06", "settings": {"ion": "O", "by": "interstitial", "directions": 1}}, "method": {"name": "a search for hops corrected in HSE06, for the crystal as relaxed in r²SCAN", "program": "dft"}, "notes": ["The remaining notes are on the crystal's structure and ground state.", "r²SCAN can choose the wrong magnetic order, or give one to a crystal that really has none."], "caution": "Some of these results are doubtful; see the notes after them.", "structure": {"cell": {"a": 3.916, "b": 19.346, "c": 3.473}, "sites": [["Sr", "4i", 0, 0.1017, 0], ["Cu", "2c", 0.5, 0, 0.5], ["Cu", "4j", 0, 0.3009, 0.5], ["O", "2d", 0, 0, 0.5], ["O", "4j", 0, 0.203, 0.5], ["O", "4j", 0, 0.3998, 0.5]], "relaxed_in": "r²SCAN", "starting_structure": "a calculated one from the Materials Project"}, "ground_state": {"method": "r²SCAN", "program": "dft", "energy_above_hull_meV_per_atom": 7, "magnetic_order": "antiferromagnetic"}, "notes_on_the_results": {"notes": ["Those differ slightly, which adds to the error of any difference between the runs, and can by itself fail a check.", "No barrier is given for interstitial O, since HSE06's saddle wasn't reached in 10 steps. The search ran in the learned potential PET-OMat, in a supercell of 80 atoms that repeats every 10.5 Å, with the crystal's lattice held. The interstitial is made by adding O²⁻, against a uniform background charge. The lattice is r²SCAN's, and HSE06's own could give another barrier. r²SCAN by the DFT code ran first, and put the saddle that seems to limit the path at 1.28 eV, with no correction for the cell's size. That isn't HSE06's value. As the potential relaxes it in this supercell, without DFT, the interstitial is at (0.00, 0.50, 0.00), with 2 Cu at 1.88 Å, 4 Sr at 2.62 Å and 8 O at 2.77 Å. Energies are counted from the interstitial's lowest form, and the potential's values, in the same supercell, are in brackets. Those values, all of the potential's other figures below and the lengths of the hops come from structures that the potential relaxed and DFT didn't. The hops calculated in HSE06 are one in which 2 atoms move, but not in step, by 2.62 and 2.62 Å, with its saddle at 0.94 eV (1.40); another in which 2 atoms move, but not in step, by 2.62 and 2.62 Å, at 1.52 eV (1.36). DFT's steps broke off before they had settled the saddle at 0.94 eV, so that energy is only the last step's, and is no result. The potential's own energies, on structures that it relaxed and DFT didn't, give 1.36 eV in this supercell. Taken as they stand, DFT's give a path in the ac plane at 0.94 eV. That figure comes from a run that broke down, so it is no result. In the supercell the potential has 1.36 eV for the saddle that limits its own easiest path, and on the same structures, with no atom moved, a second potential, MACE-MPA-0, has 1.36 eV.", "The remaining notes are on the crystal's structure and ground state.", "Learned potentials relaxed some other structures of this formula and put them higher, and DFT didn't calculate them, so one may still be lower.", "Without a U, the gap in r²SCAN of a compound with moments on an open d shell can be several times too narrow."]}, "run_times": {"this_calculation": ["PBEsol+U single point, 2 runs (20 atoms, 16 k-points, spin-polarised): 6 to 8 s each on 4 vCPUs.", "PBEsol+U search for the lowest filling of the orbitals (20 atoms, 16 k-points, spin-polarised, light settings): 10 s on 4 vCPUs (AMD EPYC 9R45).", "HSE06 single point, 2 runs (20 atoms, 12 k-points, spin-polarised): 2.0 to 2.3 min each on 16 vCPUs (AMD EPYC).", "HSE06 single point, 8 runs (81 atoms, 8 k-points, spin-polarised, charged cell): 61 to 97 min each on 32 vCPUs (AMD EPYC), summing to 9.3 h.", "r²SCAN single point (20 atoms, 12 k-points, spin-polarised): 12 s on 4 vCPUs (AMD EPYC).", "r²SCAN single point, 16 runs (81 atoms, 8 k-points, spin-polarised, charged cell): 58 s to 2.1 min each on 16 vCPUs, summing to 21 min.", "The learned potential PET-OMat, relaxations and nudged elastic bands for an interstitial's hops, then single points of the smaller cell in MACE-MPA-0 (81 atoms, at least 3 paths, minima and saddles relaxed again with 321 atoms): 65 min on 16 vCPUs (AMD EPYC).", "The learned potential PET-OMat, finite-difference Hessian to precondition DFT's steps, 3 runs (81 atoms): 42 to 44 s each on 4 vCPUs (Intel Xeon), summing to 2.1 min.", "HSE06 single point, 9 runs (81 atoms, 8 k-points, spin-polarised, charged cell): 5.4 to 6.7 min each on 32 vCPUs (AMD EPYC), summing to 53 min.", "Together these used 351 vCPU-hours."]}}